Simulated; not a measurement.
{"formula": "C13H11NS2", "space_group": "P-1", "property": "relaxed structure and formation energy", "method": {"name": "r²SCAN+rVV10", "program": "dft", "known_error": "On molecular and organic crystals with hydrogen in our tests, none with a Hubbard U, it put 14 formation energies 0.1 eV per atom below their measured enthalpies, and made volumes 5% too small, on average. Its competing phases and elements may have used any of our builds. Put on one zero, their energies agreed within 0.13 meV per atom in nine of ten, but about one magnetic run in fifty ended in another state."}, "notes": ["The hull is built from a list of measured and predicted phases of these elements, in the same method. Most of those were relaxed by a learned potential and then loosely by DFT, which in a few left the potential's cell as it was.", "The formation energy leaves out zero-point energy, which matters with so much hydrogen.", "The cohesive energy is relative to free atoms, and not to free molecules.", "An organic compound can lie far above the hull and still keep, since its bonds change only over high barriers.", "The groups are judged by their atoms' distances, and leave out bonds to metals.", "A label such as C1 counts that element's sites, in the structure's order.", "The formation energy is relative to graphite, H₂ molecules, N₂ molecules and orthorhombic S₈.", "Our list of phases has no other structure of this formula, so none was compared.", "In a crystal of molecules, the gap in r²SCAN+rVV10 was typically 35 to 45% narrower than by G₀W₀ in our tests."], "structure": {"cell": {"a": 7.208, "b": 8.328, "c": 9.958, "alpha": 108.48, "beta": 98.87, "gamma": 97.07}, "sites": [["C", "2i", 0.0962, 0.2629, 0.0286], ["C", "2i", 0.1009, 0.1361, 0.892], ["C", "2i", 0.1119, 0.0299, 0.7799], ["C", "2i", 0.2046, 0.442, 0.6888], ["C", "2i", 0.2168, 0.2937, 0.5754], ["C", "2i", 0.2221, 0.5989, 0.6697], ["C", "2i", 0.2482, 0.304, 0.4457], ["C", "2i", 0.2525, 0.6138, 0.537], ["C", "2i", 0.2676, 0.4637, 0.4227], ["C", "2i", 0.2983, 0.7861, 0.3999], ["C", "2i", 0.3032, 0.4843, 0.2927], ["C", "2i", 0.3215, 0.6471, 0.2806], ["C", "2i", 0.396, 0.8973, 0.1561], ["H", "2i", -0.0111, 0.2155, 0.0802], ["H", "2i", 0.0668, 0.3832, 0.015], ["H", "2i", 0.1307, 0.9384, 0.6813], ["H", "2i", 0.1843, 0.4317, 0.7916], ["H", "2i", 0.2028, 0.1707, 0.592], ["H", "2i", 0.2151, 0.7152, 0.7559], ["H", "2i", 0.2596, 0.1905, 0.3586], ["H", "2i", 0.2598, 0.9381, 0.168], ["H", "2i", 0.3086, 0.9144, 0.3932], ["H", "2i", 0.4343, 0.9145, 0.0592], ["H", "2i", 0.5085, 0.9746, 0.249], ["N", "2i", 0.2666, 0.7714, 0.5222], ["S", "2i", 0.333, 0.3074, 0.1478], ["S", "2i", 0.3802, 0.6698, 0.1229]], "relaxed_in": "r²SCAN+rVV10", "before_relaxation": {"source": "a measured one from the Crystallography Open Database", "space_group": "P-1", "cell": {"a": 7.448, "b": 8.514, "c": 9.786, "alpha": 107.57, "beta": 100.99, "gamma": 94.57}, "sites": [["C", "2i", 0.1023, 0.2628, 0.0326], ["C", "2i", 0.1053, 0.1337, 0.8951], ["C", "2i", 0.1148, 0.0301, 0.7859], ["C", "2i", 0.2043, 0.436, 0.6881], ["C", "2i", 0.2186, 0.2945, 0.5738], ["C", "2i", 0.22, 0.5903, 0.6705], ["C", "2i", 0.2495, 0.3061, 0.4467], ["C", "2i", 0.2511, 0.6092, 0.5375], ["C", "2i", 0.268, 0.4644, 0.4233], ["C", "2i", 0.2966, 0.7807, 0.4005], ["C", "2i", 0.3045, 0.4875, 0.292], ["C", "2i", 0.3203, 0.6457, 0.2803], ["C", "2i", 0.3911, 0.895, 0.1561], ["H", "2i", 0.0172, 0.221, 0.0844], ["H", "2i", 0.0592, 0.3622, 0.012], ["H", "2i", 0.1224, 0.9468, 0.698], ["H", "2i", 0.1837, 0.4252, 0.778], ["H", "2i", 0.2062, 0.1884, 0.5868], ["H", "2i", 0.2098, 0.6855, 0.7485], ["H", "2i", 0.2592, 0.2084, 0.3712], ["H", "2i", 0.2712, 0.9303, 0.1675], ["H", "2i", 0.3044, 0.8888, 0.3913], ["H", "2i", 0.4261, 0.9223, 0.0734], ["H", "2i", 0.485, 0.9529, 0.2465], ["N", "2i", 0.2644, 0.7642, 0.5239], ["S", "2i", 0.3373, 0.3167, 0.146], ["S", "2i", 0.3746, 0.6726, 0.1208]]}}, "values": {"formation_energy_eV_per_atom": 0.095, "energy_above_hull_meV_per_atom": 260, "cohesive_energy_eV_per_atom": 4.97, "band_gap_eV": 2.25, "gap_is_direct": false, "least_direct_gap_eV": 2.35, "density_g_per_cm3": 1.48, "volume_Å3_per_atom": 10.2, "magnetic_order": "none", "covalent_groups_of_non_metals_per_formula_unit": {"C13H11NS2": 1}, "dimensions_of_bonding": 0, "is_polar": false, "nearest_neighbours_Å": {"C–H": 1.08, "C–C": 1.21, "C–N": 1.31, "C–S": 1.75}, "neighbours": {"C1": "2 H at 1.09 Å (109° apart), 1 C at 1.44 Å and 1 S at 1.84 Å (C–C–S 108°)", "C2": "2 C at 1.21 and 1.44 Å (177° apart)", "C3": "1 H at 1.08 Å and 1 C at 1.21 Å", "C4, C5, C6 and C7": "1 H at 1.08 Å and 2 C at 1.37 to 1.41 Å (C–C–C 120 to 121°)", "C8": "1 N at 1.36 Å and 2 C at 1.41 and 1.43 Å", "C9": "3 C (1 at 1.41, 1 at 1.42 and 1 at 1.43 Å)", "C10": "1 H at 1.09 Å, 1 N at 1.31 Å and 1 C at 1.42 Å (N–C–C 124°)", "C11 and C12": "2 C at 1.39 to 1.42 Å (118 to 120° apart) and 1 S at 1.75 to 1.77 Å", "C13": "3 H at 1.09 Å and 1 S at 1.80 Å", "H1, H2, H3, H4, H5, H6, H7, H8, H9, H10 and H11": "1 C at 1.08 to 1.09 Å", "N": "2 C at 1.31 and 1.36 Å (119° apart)", "S1 and S2": "2 C at 1.75 to 1.84 Å (99 to 103° apart)"}, "lowest_mixture_of_other_formulas": [{"formula": "C", "share_of_atoms": 0.417}, {"formula": "CH4", "space_group": "I-43m", "share_of_atoms": 0.324, "formation_energy_eV_per_atom": -0.258, "structure_is_from": "the Materials Project"}, {"formula": "(NH4)2S5", "space_group": "P2_1/c", "share_of_atoms": 0.208, "formation_energy_eV_per_atom": -0.3, "structure_is_from": "the Materials Project"}, {"formula": "(NH4)2S", "space_group": "Fm-3m", "share_of_atoms": 0.051, "formation_energy_eV_per_atom": -0.377, "structure_is_from": "OQMD"}], "energy_above_that_mixture_meV_per_atom": 260}, "measured": ["Measured at 125 K: a = 7.448 Å, b = 8.514 Å, c = 9.786 Å, α = 107.57°, β = 100.99° and γ = 94.57° (Boryczka et al., Acta Crystallographica C, 2000; COD 2010615). The relaxed volume is 4.2% smaller. In the measured cell, the relaxed fractional coordinates put every atom but H within 0.10 Å of its measured place, and every H within 0.24 Å. A measured place of H is often rough, above all where it was found with X-rays, which hardly see H and put it too near the atom that it is bonded to. One C atom's nearest C in the measured crystal lies at 1.18 Å, and in the relaxed one those two lie 1.21 Å apart. Either the calculation or the measurement may be at fault, since published coordinates are often much less sure than the cell."], "notes_on_the_results": {"notes": ["DFT reaches this structure both by itself and after a learned potential has taken the relaxation's first steps. No distortion of lower symmetry was looked for, except any that an order of spins or orbitals brings, so the crystal may be unstable against one.", "The strongest bonds, judged by their lengths, form separate C₁₃H₁₁NS₂ groups, and the shortest contact between those is H–N at 2.20 Å. Between atoms other than H it is C–N at 3.23 Å.", "No moments survive from a start with parallel spins.", "The band gap is indirect, from the zone-boundary point k = (0.5, 0, −0.5) to the zone-boundary point k = (0.5, 0, 0). The least direct gap lies at a point near k = (0.38, −0.13, 0.38). Here k is in the reciprocal axes of the conventional cell."]}, "run_times": {"relaxation_and_ground_state": ["The learned potential PET-MAD, first guess at the structure, which DFT may not use (54 atoms): 29 s on 4 vCPUs (Intel Xeon).", "r²SCAN+rVV10 single point, 2 runs (54 atoms, 18 k-points, spin-polarised): 11 to 14 s each on 16 vCPUs (AMD EPYC).", "r²SCAN+rVV10 relaxation, 4 runs (54 atoms): from 11 s (24 k-points, 2 steps) to 32 s (18 k-points, 15 steps) on 16 vCPUs (AMD EPYC), summing to 94 s.", "r²SCAN+rVV10 single point with band energies, 3 runs (54 atoms, 24 k-points): from 13 s (bands at 30 k-points) to 21 s (bands at 85 k-points) on 16 vCPUs (AMD EPYC), summing to 52 s.", "Together these used 48 vCPU-minutes."]}}